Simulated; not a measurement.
{"formula": "V5Ru6Ga", "space_group": "Cmmm", "property": "relaxed structure and formation energy", "method": {"name": "r²SCAN", "program": "dft", "known_error": "On magnetic metals in our tests, it missed measured formation enthalpies by 0.08 eV per atom and volumes by 2% on average. Its competing phases and elements may have used any of our builds. Put on one zero, their energies agreed within 0.13 meV per atom in nine of ten, but about one magnetic run in fifty ended in another state."}, "notes": ["A learned potential took the relaxation's first steps, and DFT finished it. No distortion of lower symmetry was looked for, except any that an order of spins or orbitals brings, so the crystal may be unstable against one.", "The hull is built from a list of measured and predicted phases of these elements, in the same method. Most of those were relaxed by a learned potential and then loosely by DFT, which in a few left the potential's cell as it was.", "In our tests the cohesive energies of 22 transition metals missed by 0.4 eV per atom on average, and a compound carries its elements' errors in proportion.", "The states at the Fermi level are averaged over about 0.1 eV.", "A label such as V1 counts that element's sites, in the structure's order.", "The formation energy is relative to bcc V, hcp Ru and α-Ga.", "Our list of phases has no other structure of this formula, so none was compared.", "r²SCAN can give a metal moments that are too large, or that the real one lacks, and can choose the wrong order."], "structure": {"cell": {"a": 4.213, "b": 12.733, "c": 5.988}, "sites": [["V", "2a", 0, 0, 0], ["V", "4i", 0, 0.3294, 0], ["V", "4j", 0, 0.3351, 0.5], ["Ru", "4l", 0, 0.5, 0.2483], ["Ru", "8n", 0, 0.166, 0.2527], ["Ga", "2d", 0, 0, 0.5]], "relaxed_in": "r²SCAN", "before_relaxation": {"source": "a calculated one from the Alexandria database", "space_group": "Cmmm", "cell": {"a": 4.246, "b": 12.836, "c": 6.006}, "sites": [["V", "2a", 0, 0, 0], ["V", "4i", 0, 0.3297, 0], ["V", "4j", 0, 0.3326, 0.5], ["Ru", "4l", 0, 0.5, 0.2489], ["Ru", "8n", 0, 0.1653, 0.251], ["Ga", "2d", 0, 0, 0.5]]}}, "values": {"formation_energy_eV_per_atom": -0.388, "energy_above_hull_meV_per_atom": 15, "cohesive_energy_eV_per_atom": 5.72, "band_gap_eV": 0.0, "states_at_fermi_level_per_eV_per_atom": 0.7, "unenhanced_sommerfeld_coefficient_mJ_per_K2_per_mol_of_atoms": 1.65, "density_g_per_cm3": 9.62, "volume_Å3_per_atom": 13.38, "magnetic_order": "ferromagnetic", "kind_of_order_is_decided_in_this_method": true, "net_moment_μB_per_formula_unit": 2.99, "dimensions_of_bonding": 3, "is_polar": false, "nearest_neighbours_Å": {"V–Ru": 2.57, "Ru–Ga": 2.58}, "neighbours": {"V1": "8 Ru (4 at 2.58 and 4 at 2.60 Å), 2 Ga at 2.99 Å and 4 V at 3.03 Å", "V2": "8 Ru (2 at 2.57, 4 at 2.59 and 2 at 2.63 Å) and 6 V (2 at 2.92, 2 at 2.99 and 2 at 3.03 Å)", "V3": "8 Ru (6 at 2.58 and 2 at 2.61 Å), 2 Ga at 2.97 Å and 4 V (2 at 2.99 and 2 at 3.02 Å)", "Ru1": "6 V (4 at 2.58 and 2 at 2.63 Å), 2 Ga at 2.59 Å and 6 Ru (1 at 2.97, 4 at 2.98 and 1 at 3.01 Å)", "Ru2": "7 V at 2.57 to 2.61 Å, 1 Ga at 2.58 Å and 6 Ru at 2.96 to 3.03 Å", "Ga": "8 Ru (4 at 2.58 and 4 at 2.59 Å) and 6 V (4 at 2.97 and 2 at 2.99 Å)"}, "lowest_mixture_of_other_formulas": [{"formula": "V5Ru3", "space_group": "Cmmm", "share_of_atoms": 0.333, "formation_energy_eV_per_atom": -0.367, "structure_is_from": "Alexandria"}, {"formula": "V3Ru5", "space_group": "Pbam", "share_of_atoms": 0.333, "formation_energy_eV_per_atom": -0.29, "structure_is_by_analogy": true}, {"formula": "Ru2VGa", "space_group": "Fm-3m", "share_of_atoms": 0.333, "formation_energy_eV_per_atom": -0.554, "structure_is_from": "the Materials Project"}], "energy_above_that_mixture_meV_per_atom": 15}, "run_times": {"relaxation_and_ground_state": ["The learned potential PET-OMat, first guess at the structure, which DFT may not use (12 atoms): 11 s on 4 vCPUs (AMD EPYC).", "r²SCAN single point, 2 runs (12 atoms): 17 s (320 k-points, light settings) and 18 s (72 k-points, spin-polarised) on 4 vCPUs (AMD EPYC).", "r²SCAN single point, 19 runs (spin-polarised): from 10 s (12 atoms, 320 k-points, light settings) to 2.0 min (24 atoms, 288 k-points) on 16 vCPUs (AMD EPYC), summing to 11 min.", "r²SCAN relaxation (12 atoms, 216 k-points, spin-polarised, 5 steps): 19 s on 16 vCPUs (AMD EPYC).", "r²SCAN single point, 12 runs (24 atoms, spin-polarised, light settings): from 58 s (160 k-points) to 8.8 min (210 k-points) on 16 vCPUs (AMD EPYC), summing to 35 min.", "r²SCAN relaxation (24 atoms, 108 k-points, spin-polarised, 7 steps): 3.8 min on 16 vCPUs (AMD EPYC).", "r²SCAN single point with band energies (12 atoms, 576 k-points, bands at 244 k-points, spin-polarised): 33 s on 16 vCPUs (AMD EPYC).", "Together these used 13 vCPU-hours."]}}